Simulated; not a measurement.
{"formula": "Nb3SBr7", "space_group": "P3m1", "property": "infrared spectrum", "method": {"name": "r²SCAN+rVV10, from the harmonic vibrations at Γ and the Born charges, with the response to a field in r²SCAN", "program": "dft", "known_error": "In our tests of r²SCAN on 200 measured infrared and Raman lines of 41 crystals, half of the frequencies were within 1.6% and nine in ten within 7%, soft ones worst, but no intensity was compared with a measurement."}, "notes": ["By symmetry, the optical modes are 7A1 + 10E, seen in both Raman and infrared spectra; and 3A2, seen in neither.", "Only a few kinds of bond are examined in naming a mode's motion, so it may also stretch others.", "The lines are at their harmonic, transverse frequencies. Stability away from Γ wasn't calculated. Intensities are areas, averaged over directions and for a mole of the formula as it's written. A relative one has the largest as 100, and is null where symmetry forbids the line. Brackets give the direction of the field that is absorbed. Only the main shares of the kinetic energy are given."], "caution": "The crystal's structure or ground state is in some doubt; see the notes after the results.", "structure": {"cell": {"a": 7.114, "c": 6.32}, "sites": [["Nb", "3d", 0.1347, 0.8653, 0], ["S", "1a", 0, 0, 0.2729], ["Br", "1b", "1/3", "2/3", 0.7775], ["Br", "3d", 0.5017, 0.4983, 0.2283], ["Br", "3d", 0.8308, 0.1692, 0.7324]], "relaxed_in": "r²SCAN+rVV10", "starting_structure": "a calculated one from the Materials Project"}, "values": {"infrared_active_lines": 17, "strongest_line_cm-1": 187, "its_intensity_km_per_mol": 411, "total_intensity_km_per_mol": 928, "highest_polar_longitudinal_frequency_cm-1": 438, "lines": [{"frequency_cm-1": 71, "symmetry": "E (⊥ c)", "relative_intensity": 5, "raman_active": true, "kinetic_energy": "Br 99%"}, {"frequency_cm-1": 90, "symmetry": "A2", "relative_intensity": null, "raman_active": false, "kinetic_energy": "Br 69%, Nb 31%"}, {"frequency_cm-1": 95, "symmetry": "E (⊥ c)", "relative_intensity": 3, "raman_active": true, "kinetic_energy": "Br 84%"}, {"frequency_cm-1": 119, "symmetry": "A1 (∥ c)", "relative_intensity": 0, "raman_active": true, "kinetic_energy": "Br 97%"}, {"frequency_cm-1": 119, "symmetry": "E (⊥ c)", "relative_intensity": 2, "raman_active": true, "kinetic_energy": "Br 72%, Nb 25%"}, {"frequency_cm-1": 130, "symmetry": "A2", "relative_intensity": null, "raman_active": false, "kinetic_energy": "Br 99%", "motion": "stretches Nb–Br"}, {"frequency_cm-1": 131, "symmetry": "A1 (∥ c)", "relative_intensity": 1, "raman_active": true, "kinetic_energy": "Br 98%"}, {"frequency_cm-1": 141, "symmetry": "A1 (∥ c)", "relative_intensity": 0, "raman_active": true, "kinetic_energy": "Br 88%"}, {"frequency_cm-1": 143, "symmetry": "E (⊥ c)", "relative_intensity": 0, "raman_active": true, "kinetic_energy": "Br 95%"}, {"frequency_cm-1": 154, "symmetry": "E (⊥ c)", "relative_intensity": 10, "raman_active": true, "kinetic_energy": "Br 78%, Nb 15%"}, {"frequency_cm-1": 158, "symmetry": "E (⊥ c)", "relative_intensity": 14, "raman_active": true, "kinetic_energy": "Br 82%, Nb 16%"}, {"frequency_cm-1": 179, "symmetry": "A1 (∥ c)", "relative_intensity": 0, "raman_active": true, "kinetic_energy": "Br 92%"}, {"frequency_cm-1": 187, "symmetry": "E (⊥ c)", "relative_intensity": 100, "raman_active": true, "kinetic_energy": "Br 54%, Nb 41%", "motion": "stretches Nb–Br"}, {"frequency_cm-1": 220, "symmetry": "A2", "relative_intensity": null, "raman_active": false, "kinetic_energy": "Nb 68%, Br 32%", "motion": "stretches Nb–Br"}, {"frequency_cm-1": 220, "symmetry": "E (⊥ c)", "relative_intensity": 62, "raman_active": true, "kinetic_energy": "Nb 62%, Br 34%", "motion": "stretches Nb–Br"}, {"frequency_cm-1": 246, "symmetry": "A1 (∥ c)", "relative_intensity": 2, "raman_active": true, "kinetic_energy": "Nb 50%, Br 35%", "motion": "stretches Nb–Br"}, {"frequency_cm-1": 272, "symmetry": "E (⊥ c)", "relative_intensity": 0, "raman_active": true, "kinetic_energy": "Nb 61%, Br 35%", "motion": "stretches Nb–Br"}, {"frequency_cm-1": 285, "symmetry": "A1 (∥ c)", "relative_intensity": 14, "raman_active": true, "kinetic_energy": "Nb 76%, Br 24%", "motion": "stretches Nb–Br"}, {"frequency_cm-1": 348, "symmetry": "E (⊥ c)", "relative_intensity": 4, "raman_active": true, "kinetic_energy": "S 68%, Nb 30%", "motion": "stretches Nb–S"}, {"frequency_cm-1": 437, "symmetry": "A1 (∥ c)", "relative_intensity": 7, "raman_active": true, "kinetic_energy": "S 77%, Nb 22%", "motion": "stretches Nb–S"}]}, "ground_state": {"method": "r²SCAN+rVV10", "program": "dft", "energy_above_hull_meV_per_atom": 0, "magnetic_order": "none"}, "notes_on_the_results": {"notes": ["The Born charges, as means over directions and each element's atoms, are 2.13 for Nb, −0.26 for S and −0.88 for Br. A line's dipole needn't follow from the mean Born charges, since their principal values run from 1.06 to 3.70 for Nb and from −2.56 to 0.01 for Br.", "The remaining notes are on the crystal's structure and ground state.", "At its size, the gap in r²SCAN+rVV10 is typically 20 to 40% too narrow, by our tests, and can be under half the real one."]}, "run_times": {"this_property": ["r²SCAN+rVV10 finite-difference Γ-point phonons with their ground state (11 atoms, 5×5×5 k-mesh): 69 s on 16 vCPUs (AMD EPYC).", "r²SCAN DFPT permittivity and Born charges with their ground state (11 atoms, 5×5×5 k-mesh, further k-points of its own for the field's response): 13 s on 16 vCPUs (AMD EPYC).", "Together these used 22 vCPU-minutes."]}}